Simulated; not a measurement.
{"material": "amorphous Al₀.₉Y₀.₁O₀.₉₁N₀.₃₉ on GaN", "family": "amorphous insulators on GaN and silicon carbide", "design": {"channel": "GaN", "host": "Al", "guest": "Y", "share": 0.1, "nitrogen": 0.3}, "what": "one periodic stack of amorphous Al₀.₉Y₀.₁O₀.₉₁N₀.₃₉ and GaN(0001), with two interfaces", "formula": "Al54Ga120Y6H18N146O60", "method": "Quenched from the melt with the learned potential PET-MAD, and partly relaxed in r²SCAN with the channel's inner planes held. The barriers use this stack's line-up, HSE06 edges for the channel, and dielectric-dependent PBE0 edges for the vibrating glass. The channel is two mirrored halves, whose backs are capped with hydrogen and face each other across a gap.", "check_against_measurements": {"summary": "Barriers for holes were compared with 18 photoemission values from three groups, mostly of simple oxides on GaN. A change of insulator within one group's values was 0.63 eV off, against 1.03 eV for predicting no change, but among the metal oxides alone it was hardly better than predicting no change. Barriers for electrons failed the same check (1.6 eV off, no better than no change), and oxynitrides, the interface's own dipole and the other properties are unchecked.", "properties": {"barrier for holes": {"bar": "missed, with an error in a change of 0.63 eV, where 0.5 was allowed and predicting no change gives 1.03", "least_change_taken_as_resolved": "0.65 eV"}}, "failed": {"barrier for electrons": "an error in a change of 1.63 eV, against a bar of 0.50 and 1.60 for predicting no change"}}, "known_limit": "Against 12 measured cases on GaN and SiC, ten of this method's conduction edges were within about 0.8 eV, as often high as low. MgO's was about 3 eV too low, and that of an oxide of Al and Ti 1.5 eV too high. So a change in the barrier for electrons between insulators was no better than predicting none.", "caveats": ["By our own rule, a cell is partly crystallised if its cations' strongest Bragg peak is over half a perfect crystal's. Glassy ones have 0.15 to 0.4 of it, and some lie between.", "The hybrid's gaps of these glasses can miss those of real films by about 2 eV either way. Silica's is 9.9 eV against a measured 8.9 (Afanas'ev and Stesmans, 2000), and MgO's barriers on GaN are 2.3 eV for holes and 0.1 for electrons, against a measured 1.2 and 2.8 (Supardan and colleagues, 2019)."], "against_photoemission": "This very pair wasn't compared. In the check's Al₂O₃ on GaN, the insulator's conduction edge over the channel's valence edge is 0.13 eV above the median of 3 series of measurements (whose values span 0.8 eV), and the barrier for holes is within 0.1 eV of the median of 2 series of measurements (whose values span 0.8 eV). Nitrogen moves the valence edge, and this design may miss by another amount.", "quench_ps": 13.8, "partly_crystallised": false, "strongest_bragg_peak_of_the_cations": 0.198, "barriers_ev": {"electrons": 1.776, "holes": 0.32}, "r2scan_gap_at_one_k_point_ev": 1.298, "largest_force_left_ev_angstrom": 0.073, "structure_from_learned_potential": {"lattice_angstrom": [[9.567, 5.524, 0.0], [-9.567, 5.524, 0.0], [0.0, 0.0, 47.05]], "sites_fractional": [["Ga", 0.0006, 0.5084, 0.5998], ["Ga", 0.1728, 0.8371, 0.5916], ["Ga", 0.013, 0.0047, 0.5951], ["Ga", 0.1825, 0.3442, 0.5986], ["Ga", 0.3402, 0.6736, 0.5992], ["Ga", 0.3433, 0.1775, 0.5938], ["Ga", 0.5081, 0.5084, 0.5941], ["Ga", 0.6747, 0.8445, 0.5976], ["Ga", 0.5085, 0.0041, 0.5947], ["Ga", 0.6671, 0.3312, 0.5933], ["Ga", 0.837, 0.6713, 0.5956], ["Ga", 0.8511, 0.1722, 0.6008], ["N", 0.1691, 0.6666, 0.5829], ["N", 0.3441, 0.0098, 0.5814], ["N", 0.1738, 0.1737, 0.5825], ["N", 0.3416, 0.5097, 0.5826], ["N", 0.5062, 0.837, 0.5826], ["N", 0.5046, 0.3413, 0.5805], ["N", 0.6729, 0.677, 0.5823], ["N", 0.8453, 0.007, 0.5835], ["N", 0.681, 0.1682, 0.5833], ["N", 0.835, 0.5027, 0.5827], ["N", 0.0036, 0.8357, 0.5816], ["N", 0.0094, 0.3424, 0.586], ["Ga", 0.1668, 0.6646, 0.5415], ["Ga", 0.3356, 0.0019, 0.5402], ["Ga", 0.1672, 0.1682, 0.541], ["Ga", 0.3337, 0.5014, 0.5415], ["Ga", 0.5003, 0.8324, 0.5414], ["Ga", 0.5003, 0.3346, 0.5398], ["Ga", 0.6674, 0.6685, 0.541], ["Ga", 0.8342, 0.0012, 0.5418], ["Ga", 0.6695, 0.1662, 0.5414], ["Ga", 0.8347, 0.5009, 0.5413], ["Ga", 0.9995, 0.8335, 0.5403], ["Ga", 0.0008, 0.3345, 0.543], ["N", 0.0, 0.5, 0.5275], ["N", 0.1667, 0.8333, 0.5275], ["N", 0.0, 0.0, 0.5275], ["N", 0.1667, 0.3333, 0.5275], ["N", 0.3333, 0.6667, 0.5275], ["N", 0.3333, 0.1667, 0.5275], ["N", 0.5, 0.5, 0.5275], ["N", 0.6667, 0.8333, 0.5275], ["N", 0.5, 0.0, 0.5275], ["N", 0.6667, 0.3333, 0.5275], ["N", 0.8333, 0.6667, 0.5275], ["N", 0.8333, 0.1667, 0.5275], ["Ga", 0.0, 0.5, 0.4859], ["Ga", 0.1667, 0.8333, 0.4859], ["Ga", 0.0, 0.0, 0.4859], ["Ga", 0.1667, 0.3333, 0.4859], ["Ga", 0.3333, 0.6667, 0.4859], ["Ga", 0.3333, 0.1667, 0.4859], ["Ga", 0.5, 0.5, 0.4859], ["Ga", 0.6667, 0.8333, 0.4859], ["Ga", 0.5, 0.0, 0.4859], ["Ga", 0.6667, 0.3333, 0.4859], ["Ga", 0.8333, 0.6667, 0.4859], ["Ga", 0.8333, 0.1667, 0.4859], ["N", 0.1667, 0.6667, 0.4723], ["N", 0.3333, 1.0, 0.4723], ["N", 0.1667, 0.1667, 0.4723], ["N", 0.3333, 0.5, 0.4723], ["N", 0.5, 0.8333, 0.4723], ["N", 0.5, 0.3333, 0.4723], ["N", 0.6667, 0.6667, 0.4723], ["N", 0.8333, 1.0, 0.4723], ["N", 0.6667, 0.1667, 0.4723], ["N", 0.8333, 0.5, 0.4723], ["N", 0.0, 0.8333, 0.4723], ["N", 1.0, 0.3333, 0.4723], ["Ga", 0.1667, 0.6667, 0.4307], ["Ga", 0.3333, 1.0, 0.4307], ["Ga", 0.1667, 0.1667, 0.4307], ["Ga", 0.3333, 0.5, 0.4307], ["Ga", 0.5, 0.8333, 0.4307], ["Ga", 0.5, 0.3333, 0.4307], ["Ga", 0.6667, 0.6667, 0.4307], ["Ga", 0.8333, 1.0, 0.4307], ["Ga", 0.6667, 0.1667, 0.4307], ["Ga", 0.8333, 0.5, 0.4307], ["Ga", 0.0, 0.8333, 0.4307], ["Ga", 1.0, 0.3333, 0.4307], ["N", 0.0, 0.5, 0.4171], ["N", 0.1667, 0.8333, 0.4171], ["N", 0.0, 0.0, 0.4171], ["N", 0.1667, 0.3333, 0.4171], ["N", 0.3333, 0.6667, 0.4171], ["N", 0.3333, 0.1667, 0.4171], ["N", 0.5, 0.5, 0.4171], ["N", 0.6667, 0.8333, 0.4171], ["N", 0.5, 0.0, 0.4171], ["N", 0.6667, 0.3333, 0.4171], ["N", 0.8333, 0.6667, 0.4171], ["N", 0.8333, 0.1667, 0.4171], ["Ga", 0.0, 0.5, 0.3755], ["Ga", 0.1667, 0.8333, 0.3755], ["Ga", 0.0, 0.0, 0.3755], ["Ga", 0.1667, 0.3333, 0.3755], ["Ga", 0.3333, 0.6667, 0.3755], ["Ga", 0.3333, 0.1667, 0.3755], ["Ga", 0.5, 0.5, 0.3755], ["Ga", 0.6667, 0.8333, 0.3755], ["Ga", 0.5, 0.0, 0.3755], ["Ga", 0.6667, 0.3333, 0.3755], ["Ga", 0.8333, 0.6667, 0.3755], ["Ga", 0.8333, 0.1667, 0.3755], ["N", 0.1667, 0.6667, 0.3619], ["N", 0.3333, 1.0, 0.3619], ["N", 0.1667, 0.1667, 0.3619], ["N", 0.3333, 0.5, 0.3619], ["N", 0.5, 0.8333, 0.3619], ["N", 0.5, 0.3333, 0.3619], ["N", 0.6667, 0.6667, 0.3619], ["N", 0.8333, 1.0, 0.3619], ["N", 0.6667, 0.1667, 0.3619], ["N", 0.8333, 0.5, 0.3619], ["N", 0.0, 0.8333, 0.3619], ["N", 1.0, 0.3333, 0.3619], ["H", 0.3333, 1.0, 0.3402], ["H", 0.1667, 0.1667, 0.3402], ["H", 0.3333, 0.5, 0.3402], ["H", 0.5, 0.8333, 0.3402], ["H", 0.6667, 0.6667, 0.3402], ["H", 0.6667, 0.1667, 0.3402], ["H", 0.8333, 0.5, 0.3402], ["H", 0.0, 0.8333, 0.3402], ["H", 1.0, 0.3333, 0.3402], ["Ga", 0.002, 0.5053, 0.0009], ["Ga", 0.1777, 0.8413, 0.0003], ["Ga", 0.9961, 0.9979, 0.0039], ["Ga", 0.1596, 0.3311, 0.9975], ["Ga", 0.3311, 0.6637, 0.9968], ["Ga", 0.3288, 0.1684, 0.0052], ["Ga", 0.509, 0.5042, 0.9992], ["Ga", 0.6711, 0.8322, 0.9991], ["Ga", 0.5057, 0.0047, 0.0012], ["Ga", 0.6628, 0.3316, 0.0015], ["Ga", 0.8394, 0.6644, 0.9991], ["Ga", 0.8326, 0.1679, 0.0017], ["N", 0.1728, 0.6714, 0.0135], ["N", 0.3384, 0.0042, 0.0153], ["N", 0.1611, 0.1696, 0.0152], ["N", 0.3349, 0.4988, 0.0106], ["N", 0.5004, 0.8303, 0.0107], ["N", 0.4984, 0.336, 0.0145], ["N", 0.6736, 0.6696, 0.0134], ["N", 0.829, 0.9976, 0.0152], ["N", 0.6677, 0.1692, 0.0156], ["N", 0.832, 0.498, 0.014], ["N", 0.0053, 0.8326, 0.0129], ["N", 0.0013, 0.338, 0.0137], ["Ga", 0.1683, 0.6674, 0.055], ["Ga", 0.334, 0.9998, 0.0562], ["Ga", 0.1655, 0.168, 0.0562], ["Ga", 0.3333, 0.4996, 0.0538], ["Ga", 0.4999, 0.8323, 0.0542], ["Ga", 0.5008, 0.3348, 0.0559], ["Ga", 0.6679, 0.6674, 0.055], ["Ga", 0.8318, 0.9994, 0.056], ["Ga", 0.667, 0.1672, 0.0561], ["Ga", 0.8334, 0.4999, 0.0554], ["Ga", 0.0008, 0.8323, 0.0552], ["Ga", 0.0006, 0.334, 0.0551], ["N", 0.0, 0.5, 0.0688], ["N", 0.1667, 0.8333, 0.0688], ["N", 0.0, 0.0, 0.0688], ["N", 0.1667, 0.3333, 0.0688], ["N", 0.3333, 0.6667, 0.0688], ["N", 0.3333, 0.1667, 0.0688], ["N", 0.5, 0.5, 0.0688], ["N", 0.6667, 0.8333, 0.0688], ["N", 0.5, 0.0, 0.0688], ["N", 0.6667, 0.3333, 0.0688], ["N", 0.8333, 0.6667, 0.0688], ["N", 0.8333, 0.1667, 0.0688], ["Ga", 0.0, 0.5, 0.1104], ["Ga", 0.1667, 0.8333, 0.1104], ["Ga", 0.0, 0.0, 0.1104], ["Ga", 0.1667, 0.3333, 0.1104], ["Ga", 0.3333, 0.6667, 0.1104], ["Ga", 0.3333, 0.1667, 0.1104], ["Ga", 0.5, 0.5, 0.1104], ["Ga", 0.6667, 0.8333, 0.1104], ["Ga", 0.5, 0.0, 0.1104], ["Ga", 0.6667, 0.3333, 0.1104], ["Ga", 0.8333, 0.6667, 0.1104], ["Ga", 0.8333, 0.1667, 0.1104], ["N", 0.1667, 0.6667, 0.124], ["N", 0.3333, 1.0, 0.124], ["N", 0.1667, 0.1667, 0.124], ["N", 0.3333, 0.5, 0.124], ["N", 0.5, 0.8333, 0.124], ["N", 0.5, 0.3333, 0.124], ["N", 0.6667, 0.6667, 0.124], ["N", 0.8333, 1.0, 0.124], ["N", 0.6667, 0.1667, 0.124], ["N", 0.8333, 0.5, 0.124], ["N", 0.0, 0.8333, 0.124], ["N", 1.0, 0.3333, 0.124], ["Ga", 0.1667, 0.6667, 0.1656], ["Ga", 0.3333, 1.0, 0.1656], ["Ga", 0.1667, 0.1667, 0.1656], ["Ga", 0.3333, 0.5, 0.1656], ["Ga", 0.5, 0.8333, 0.1656], ["Ga", 0.5, 0.3333, 0.1656], ["Ga", 0.6667, 0.6667, 0.1656], ["Ga", 0.8333, 1.0, 0.1656], ["Ga", 0.6667, 0.1667, 0.1656], ["Ga", 0.8333, 0.5, 0.1656], ["Ga", 0.0, 0.8333, 0.1656], ["Ga", 1.0, 0.3333, 0.1656], ["N", 0.0, 0.5, 0.1792], ["N", 0.1667, 0.8333, 0.1792], ["N", 0.0, 0.0, 0.1792], ["N", 0.1667, 0.3333, 0.1792], ["N", 0.3333, 0.6667, 0.1792], ["N", 0.3333, 0.1667, 0.1792], ["N", 0.5, 0.5, 0.1792], ["N", 0.6667, 0.8333, 0.1792], ["N", 0.5, 0.0, 0.1792], ["N", 0.6667, 0.3333, 0.1792], ["N", 0.8333, 0.6667, 0.1792], ["N", 0.8333, 0.1667, 0.1792], ["Ga", 0.0, 0.5, 0.2208], ["Ga", 0.1667, 0.8333, 0.2208], ["Ga", 0.0, 0.0, 0.2208], ["Ga", 0.1667, 0.3333, 0.2208], ["Ga", 0.3333, 0.6667, 0.2208], ["Ga", 0.3333, 0.1667, 0.2208], ["Ga", 0.5, 0.5, 0.2208], ["Ga", 0.6667, 0.8333, 0.2208], ["Ga", 0.5, 0.0, 0.2208], ["Ga", 0.6667, 0.3333, 0.2208], ["Ga", 0.8333, 0.6667, 0.2208], ["Ga", 0.8333, 0.1667, 0.2208], ["N", 0.1667, 0.6667, 0.2344], ["N", 0.3333, 1.0, 0.2344], ["N", 0.1667, 0.1667, 0.2344], ["N", 0.3333, 0.5, 0.2344], ["N", 0.5, 0.8333, 0.2344], ["N", 0.5, 0.3333, 0.2344], ["N", 0.6667, 0.6667, 0.2344], ["N", 0.8333, 1.0, 0.2344], ["N", 0.6667, 0.1667, 0.2344], ["N", 0.8333, 0.5, 0.2344], ["N", 0.0, 0.8333, 0.2344], ["N", 1.0, 0.3333, 0.2344], ["H", 0.3333, 1.0, 0.2561], ["H", 0.1667, 0.1667, 0.2561], ["H", 0.3333, 0.5, 0.2561], ["H", 0.5, 0.8333, 0.2561], ["H", 0.6667, 0.6667, 0.2561], ["H", 0.6667, 0.1667, 0.2561], ["H", 0.8333, 0.5, 0.2561], ["H", 0.0, 0.8333, 0.2561], ["H", 1.0, 0.3333, 0.2561], ["Al", 0.2799, 0.1085, 0.897], ["N", 0.5182, 0.0288, 0.8429], ["O", 0.696, 0.4652, 0.9179], ["O", 0.3729, 0.8417, 0.7239], ["Al", 0.2458, 0.3519, 0.7103], ["Al", 0.0502, 0.2863, 0.6583], ["O", 0.6701, 0.2237, 0.792], ["N", 0.9692, 0.9152, 0.803], ["Al", 0.1252, 0.6717, 0.8091], ["O", 0.8447, 0.652, 0.9595], ["Al", 0.3138, 0.8393, 0.6502], ["O", 0.3864, 0.4281, 0.925], ["Al", 0.954, 0.7805, 0.8951], ["O", 0.3553, 0.5201, 0.869], ["O", 0.4711, 0.7285, 0.83], ["O", 0.1204, 0.0369, 0.9181], ["Y", 0.906, 0.7349, 0.7135], ["O", 0.1073, 0.4564, 0.6738], ["O", 0.8914, 0.9532, 0.6883], ["N", 0.219, 0.219, 0.8791], ["Al", 0.2053, 0.0139, 0.6478], ["Al", 0.0331, 0.091, 0.8909], ["Al", 0.0359, 0.5651, 0.6726], ["Al", 0.1442, 0.1405, 0.9499], ["Al", 0.5431, 0.5896, 0.7057], ["O", 0.7031, 0.7425, 0.7897], ["Y", 0.4605, 0.7493, 0.7847], ["N", 0.223, 0.6801, 0.7757], ["O", 0.643, 0.8941, 0.8778], ["O", 0.8229, 0.6853, 0.7549], ["O", 0.637, 0.3129, 0.9625], ["O", 0.5151, 0.0444, 0.9629], ["O", 0.4071, 0.9849, 0.7731], ["N", 0.6217, 0.2334, 0.7295], ["O", 0.5258, 0.5166, 0.6347], ["Al", 0.9441, 0.1066, 0.709], ["O", 0.7768, 0.4664, 0.8652], ["O", 0.6433, 0.1094, 0.9121], ["Al", 0.3635, 0.3901, 0.889], ["O", 0.6176, 0.9647, 0.6921], ["Al", 0.6261, 0.6278, 0.7581], ["O", 0.0127, 0.7292, 0.8638], ["N", 0.3349, 0.6911, 0.6389], ["N", 0.3188, 0.7546, 0.8784], ["N", 0.8882, 0.5223, 0.6977], ["Y", 0.6198, 0.2446, 0.8812], ["Al", 0.3378, 0.991, 0.8405], ["N", 0.7688, 0.7176, 0.9045], ["N", 0.9233, 0.9443, 0.8669], ["Al", 0.883, 0.9801, 0.6516], ["Y", 0.2951, 0.348, 0.7746], ["Al", 0.4824, 0.8535, 0.8584], ["O", 0.0706, 0.2059, 0.8314], ["O", 0.6606, 0.1839, 0.6696], ["N", 0.8144, 0.1484, 0.9626], ["O", 0.2747, 0.1058, 0.8299], ["O", 0.2055, 0.4282, 0.7388], ["Al", 0.6646, 0.0224, 0.6542], ["O", 0.0176, 0.5564, 0.963], ["Y", 0.7409, 0.4681, 0.659], ["Al", 0.6732, 0.1391, 0.7042], ["N", 0.3786, 0.4843, 0.6852], ["Al", 0.7166, 0.1422, 0.8258], ["N", 0.8741, 0.1456, 0.643], ["N", 0.9167, 0.5925, 0.8077], ["O", 0.8093, 0.6696, 0.6344], ["Al", 0.844, 0.3801, 0.725], ["O", 0.8521, 0.2063, 0.7129], ["Al", 0.1638, 0.6941, 0.9449], ["Al", 0.1202, 0.4902, 0.7618], ["Al", 0.5754, 0.1146, 0.7631], ["O", 0.155, 0.4692, 0.9079], ["O", 0.9552, 0.5177, 0.6382], ["Al", 0.2811, 0.5322, 0.6583], ["O", 0.7902, 0.0309, 0.8143], ["N", 0.31, 0.2415, 0.7275], ["O", 0.9962, 0.0545, 0.7401], ["Al", 0.4961, 0.3025, 0.718], ["Al", 0.2455, 0.2417, 0.8406], ["N", 0.0988, 0.5359, 0.8426], ["Al", 0.1735, 0.0675, 0.7409], ["Al", 0.3689, 0.0476, 0.9492], ["N", 0.2199, 0.3583, 0.6381], ["O", 0.6139, 0.2994, 0.6301], ["O", 0.5054, 0.3171, 0.6782], ["O", 0.6905, 0.6404, 0.6828], ["Al", 0.6809, 0.5383, 0.8821], ["O", 0.1929, 0.8676, 0.6297], ["N", 0.1524, 0.8895, 0.7319], ["O", 0.7755, 0.1847, 0.8628], ["Al", 0.4972, 0.1659, 0.6559], ["Al", 0.1756, 0.7815, 0.8838], ["Al", 0.8808, 0.5303, 0.9359], ["O", 0.3686, 0.3959, 0.8234], ["O", 0.5127, 0.3881, 0.8769], ["Al", 0.259, 0.4727, 0.9368], ["Al", 0.547, 0.8652, 0.7232], ["Al", 0.8636, 0.7242, 0.7935], ["O", 0.2385, 0.8655, 0.9609], ["O", 0.7098, 0.8272, 0.9582], ["Al", 0.7391, 0.8072, 0.8739], ["N", 0.1345, 0.3073, 0.9561], ["O", 0.8802, 0.3121, 0.8176], ["Al", 0.9329, 0.0166, 0.8307], ["Al", 0.8401, 0.3964, 0.7903], ["O", 0.9853, 0.0116, 0.9648], ["O", 0.6326, 0.9844, 0.7539], ["N", 0.6965, 0.8617, 0.6391], ["O", 0.8567, 0.3566, 0.9294], ["Al", 0.0533, 0.3625, 0.8238], ["N", 0.052, 0.7045, 0.9159], ["Al", 0.3902, 0.3671, 0.6549], ["O", 0.4628, 0.5581, 0.7776], ["N", 0.4338, 0.1809, 0.9196], ["O", 0.2041, 0.8583, 0.8168], ["Al", 0.2614, 0.8837, 0.7024], ["O", 0.5041, 0.9936, 0.6351], ["N", 0.9347, 0.4307, 0.7576], ["O", 0.3417, 0.1839, 0.6352], ["N", 0.3359, 0.0075, 0.6733], ["O", 0.5718, 0.4818, 0.7312], ["O", 0.1732, 0.737, 0.6793], ["N", 0.5879, 0.7331, 0.7319], ["O", 0.1434, 0.403, 0.7917], ["Al", 0.2228, 0.5655, 0.8747], ["Al", 0.1574, 0.9871, 0.8036], ["O", 0.6455, 0.6445, 0.8545], ["Al", 0.5343, 0.3666, 0.9382], ["O", 0.2178, 0.1115, 0.7768], ["Al", 0.934, 0.5583, 0.847], ["Al", 0.4713, 0.5685, 0.839], ["Al", 0.6675, 0.6863, 0.6477], ["Y", 0.8196, 0.9554, 0.772], ["Al", 0.7123, 0.6735, 0.943], ["Al", 0.7512, 0.0725, 0.8908], ["Al", 0.683, 0.1875, 0.9463], ["Al", 0.8366, 0.006, 0.9481], ["O", 0.5675, 0.5211, 0.9612], ["O", 0.094, 0.2272, 0.6903], ["O", 0.0413, 0.0007, 0.6366], ["N", 0.9078, 0.1125, 0.9134], ["O", 0.2603, 0.9668, 0.8764], ["O", 0.2893, 0.139, 0.9664], ["Al", 0.9619, 0.2785, 0.9363], ["O", 0.2892, 0.6318, 0.9562], ["Al", 0.2708, 0.8443, 0.7553]]}, "structure_after_r2scan": {"lattice_angstrom": [[9.567, 5.524, 0.0], [-9.567, 5.524, 0.0], [0.0, 0.0, 47.05]], "sites_fractional": [["Ga", 0.9952, 0.5032, 0.5998], ["Ga", 0.1681, 0.8327, 0.5914], ["Ga", 0.0082, 0.0002, 0.595], ["Ga", 0.1774, 0.3392, 0.5987], ["Ga", 0.335, 0.6686, 0.5994], ["Ga", 0.3385, 0.1724, 0.5941], ["Ga", 0.5033, 0.5033, 0.5944], ["Ga", 0.6697, 0.8391, 0.5975], ["Ga", 0.5032, 0.9995, 0.5948], ["Ga", 0.6623, 0.3261, 0.5937], ["Ga", 0.8323, 0.6662, 0.5959], ["Ga", 0.8455, 0.1667, 0.6008], ["N", 0.1645, 0.6622, 0.5829], ["N", 0.3397, 0.0057, 0.5814], ["N", 0.1697, 0.1692, 0.5824], ["N", 0.3374, 0.5053, 0.5828], ["N", 0.5014, 0.8326, 0.5827], ["N", 0.5002, 0.3367, 0.5807], ["N", 0.6684, 0.672, 0.5824], ["N", 0.8409, 0.0023, 0.5834], ["N", 0.6762, 0.1635, 0.5833], ["N", 0.8301, 0.498, 0.5828], ["N", 0.9988, 0.8312, 0.5816], ["N", 0.0047, 0.3379, 0.5859], ["Ga", 0.1663, 0.6639, 0.5416], ["Ga", 0.3352, 0.0016, 0.5403], ["Ga", 0.1668, 0.1678, 0.5411], ["Ga", 0.3333, 0.501, 0.5416], ["Ga", 0.4997, 0.832, 0.5415], ["Ga", 0.4999, 0.3342, 0.54], ["Ga", 0.6669, 0.668, 0.5412], ["Ga", 0.8338, 0.0007, 0.5418], ["Ga", 0.669, 0.1656, 0.5415], ["Ga", 0.834, 0.5003, 0.5414], ["Ga", 0.9987, 0.8329, 0.5404], ["Ga", 0.0003, 0.334, 0.5431], ["N", 0.0, 0.5, 0.5275], ["N", 0.1667, 0.8333, 0.5275], ["N", 0.0, 0.0, 0.5275], ["N", 0.1667, 0.3333, 0.5275], ["N", 0.3333, 0.6667, 0.5275], ["N", 0.3333, 0.1667, 0.5275], ["N", 0.5, 0.5, 0.5275], ["N", 0.6667, 0.8333, 0.5275], ["N", 0.5, 0.0, 0.5275], ["N", 0.6667, 0.3333, 0.5275], ["N", 0.8333, 0.6667, 0.5275], ["N", 0.8333, 0.1667, 0.5275], ["Ga", 0.0, 0.5, 0.4859], ["Ga", 0.1667, 0.8333, 0.4859], ["Ga", 0.0, 0.0, 0.4859], ["Ga", 0.1667, 0.3333, 0.4859], ["Ga", 0.3333, 0.6667, 0.4859], ["Ga", 0.3333, 0.1667, 0.4859], ["Ga", 0.5, 0.5, 0.4859], ["Ga", 0.6667, 0.8333, 0.4859], ["Ga", 0.5, 0.0, 0.4859], ["Ga", 0.6667, 0.3333, 0.4859], ["Ga", 0.8333, 0.6667, 0.4859], ["Ga", 0.8333, 0.1667, 0.4859], ["N", 0.1667, 0.6667, 0.4723], ["N", 0.3333, 1.0, 0.4723], ["N", 0.1667, 0.1667, 0.4723], ["N", 0.3333, 0.5, 0.4723], ["N", 0.5, 0.8333, 0.4723], ["N", 0.5, 0.3333, 0.4723], ["N", 0.6667, 0.6667, 0.4723], ["N", 0.8333, 1.0, 0.4723], ["N", 0.6667, 0.1667, 0.4723], ["N", 0.8333, 0.5, 0.4723], ["N", 0.0, 0.8333, 0.4723], ["N", 1.0, 0.3333, 0.4723], ["Ga", 0.1667, 0.6667, 0.4307], ["Ga", 0.3333, 1.0, 0.4307], ["Ga", 0.1667, 0.1667, 0.4307], ["Ga", 0.3333, 0.5, 0.4307], ["Ga", 0.5, 0.8333, 0.4307], ["Ga", 0.5, 0.3333, 0.4307], ["Ga", 0.6667, 0.6667, 0.4307], ["Ga", 0.8333, 1.0, 0.4307], ["Ga", 0.6667, 0.1667, 0.4307], ["Ga", 0.8333, 0.5, 0.4307], ["Ga", 0.0, 0.8333, 0.4307], ["Ga", 1.0, 0.3333, 0.4307], ["N", 0.0, 0.5, 0.4171], ["N", 0.1667, 0.8333, 0.4171], ["N", 0.0, 0.0, 0.4171], ["N", 0.1667, 0.3333, 0.4171], ["N", 0.3333, 0.6667, 0.4171], ["N", 0.3333, 0.1667, 0.4171], ["N", 0.5, 0.5, 0.4171], ["N", 0.6667, 0.8333, 0.4171], ["N", 0.5, 0.0, 0.4171], ["N", 0.6667, 0.3333, 0.4171], ["N", 0.8333, 0.6667, 0.4171], ["N", 0.8333, 0.1667, 0.4171], ["Ga", 0.0, 0.5, 0.3755], ["Ga", 0.1667, 0.8333, 0.3755], ["Ga", 0.0, 0.0, 0.3755], ["Ga", 0.1667, 0.3333, 0.3755], ["Ga", 0.3333, 0.6667, 0.3755], ["Ga", 0.3333, 0.1667, 0.3755], ["Ga", 0.5, 0.5, 0.3755], ["Ga", 0.6667, 0.8333, 0.3755], ["Ga", 0.5, 0.0, 0.3755], ["Ga", 0.6667, 0.3333, 0.3755], ["Ga", 0.8333, 0.6667, 0.3755], ["Ga", 0.8333, 0.1667, 0.3755], ["N", 0.1667, 0.6667, 0.3619], ["N", 0.3333, 1.0, 0.3619], ["N", 0.1667, 0.1667, 0.3619], ["N", 0.3333, 0.5, 0.3619], ["N", 0.5, 0.8333, 0.3619], ["N", 0.5, 0.3333, 0.3619], ["N", 0.6667, 0.6667, 0.3619], ["N", 0.8333, 1.0, 0.3619], ["N", 0.6667, 0.1667, 0.3619], ["N", 0.8333, 0.5, 0.3619], ["N", 0.0, 0.8333, 0.3619], ["N", 1.0, 0.3333, 0.3619], ["H", 0.3333, 1.0, 0.3402], ["H", 0.1667, 0.1667, 0.3402], ["H", 0.3333, 0.5, 0.3402], ["H", 0.5, 0.8333, 0.3402], ["H", 0.6667, 0.6667, 0.3402], ["H", 0.6667, 0.1667, 0.3402], ["H", 0.8333, 0.5, 0.3402], ["H", 0.0, 0.8333, 0.3402], ["H", 1.0, 0.3333, 0.3402], ["Ga", 0.9975, 0.5021, 0.0007], ["Ga", 0.1739, 0.838, 0.0001], ["Ga", 0.9922, 0.9954, 0.0038], ["Ga", 0.1553, 0.327, 0.9972], ["Ga", 0.3262, 0.66, 0.9962], ["Ga", 0.3251, 0.1649, 0.0049], ["Ga", 0.5047, 0.5012, 0.9991], ["Ga", 0.6677, 0.8303, 0.9989], ["Ga", 0.5028, 0.0025, 0.0011], ["Ga", 0.6587, 0.3286, 0.0011], ["Ga", 0.8351, 0.6612, 0.9987], ["Ga", 0.8299, 0.1667, 0.001], ["N", 0.169, 0.6684, 0.0133], ["N", 0.335, 0.0009, 0.0153], ["N", 0.158, 0.1665, 0.0153], ["N", 0.3313, 0.4964, 0.0106], ["N", 0.4965, 0.8273, 0.0106], ["N", 0.4946, 0.3332, 0.0144], ["N", 0.6701, 0.6671, 0.0132], ["N", 0.8257, 0.9958, 0.0152], ["N", 0.6649, 0.1673, 0.0155], ["N", 0.828, 0.4954, 0.0139], ["N", 0.0016, 0.8298, 0.0128], ["N", 0.9987, 0.3363, 0.0136], ["Ga", 0.1677, 0.667, 0.0548], ["Ga", 0.3337, 0.9994, 0.056], ["Ga", 0.1651, 0.1678, 0.0561], ["Ga", 0.3327, 0.4993, 0.0536], ["Ga", 0.4993, 0.8317, 0.054], ["Ga", 0.5003, 0.3344, 0.0557], ["Ga", 0.6676, 0.6671, 0.0547], ["Ga", 0.8313, 0.9994, 0.0558], ["Ga", 0.6668, 0.1671, 0.0559], ["Ga", 0.8328, 0.4994, 0.0551], ["Ga", 0.0003, 0.8319, 0.0549], ["Ga", 0.0003, 0.3338, 0.0549], ["N", 0.0, 0.5, 0.0688], ["N", 0.1667, 0.8333, 0.0688], ["N", 0.0, 0.0, 0.0688], ["N", 0.1667, 0.3333, 0.0688], ["N", 0.3333, 0.6667, 0.0688], ["N", 0.3333, 0.1667, 0.0688], ["N", 0.5, 0.5, 0.0688], ["N", 0.6667, 0.8333, 0.0688], ["N", 0.5, 0.0, 0.0688], ["N", 0.6667, 0.3333, 0.0688], ["N", 0.8333, 0.6667, 0.0688], ["N", 0.8333, 0.1667, 0.0688], ["Ga", 0.0, 0.5, 0.1104], ["Ga", 0.1667, 0.8333, 0.1104], ["Ga", 0.0, 0.0, 0.1104], ["Ga", 0.1667, 0.3333, 0.1104], ["Ga", 0.3333, 0.6667, 0.1104], ["Ga", 0.3333, 0.1667, 0.1104], ["Ga", 0.5, 0.5, 0.1104], ["Ga", 0.6667, 0.8333, 0.1104], ["Ga", 0.5, 0.0, 0.1104], ["Ga", 0.6667, 0.3333, 0.1104], ["Ga", 0.8333, 0.6667, 0.1104], ["Ga", 0.8333, 0.1667, 0.1104], ["N", 0.1667, 0.6667, 0.124], ["N", 0.3333, 1.0, 0.124], ["N", 0.1667, 0.1667, 0.124], ["N", 0.3333, 0.5, 0.124], ["N", 0.5, 0.8333, 0.124], ["N", 0.5, 0.3333, 0.124], ["N", 0.6667, 0.6667, 0.124], ["N", 0.8333, 1.0, 0.124], ["N", 0.6667, 0.1667, 0.124], ["N", 0.8333, 0.5, 0.124], ["N", 0.0, 0.8333, 0.124], ["N", 1.0, 0.3333, 0.124], ["Ga", 0.1667, 0.6667, 0.1656], ["Ga", 0.3333, 1.0, 0.1656], ["Ga", 0.1667, 0.1667, 0.1656], ["Ga", 0.3333, 0.5, 0.1656], ["Ga", 0.5, 0.8333, 0.1656], ["Ga", 0.5, 0.3333, 0.1656], ["Ga", 0.6667, 0.6667, 0.1656], ["Ga", 0.8333, 1.0, 0.1656], ["Ga", 0.6667, 0.1667, 0.1656], ["Ga", 0.8333, 0.5, 0.1656], ["Ga", 0.0, 0.8333, 0.1656], ["Ga", 1.0, 0.3333, 0.1656], ["N", 0.0, 0.5, 0.1792], ["N", 0.1667, 0.8333, 0.1792], ["N", 0.0, 0.0, 0.1792], ["N", 0.1667, 0.3333, 0.1792], ["N", 0.3333, 0.6667, 0.1792], ["N", 0.3333, 0.1667, 0.1792], ["N", 0.5, 0.5, 0.1792], ["N", 0.6667, 0.8333, 0.1792], ["N", 0.5, 0.0, 0.1792], ["N", 0.6667, 0.3333, 0.1792], ["N", 0.8333, 0.6667, 0.1792], ["N", 0.8333, 0.1667, 0.1792], ["Ga", 0.0, 0.5, 0.2208], ["Ga", 0.1667, 0.8333, 0.2208], ["Ga", 0.0, 0.0, 0.2208], ["Ga", 0.1667, 0.3333, 0.2208], ["Ga", 0.3333, 0.6667, 0.2208], ["Ga", 0.3333, 0.1667, 0.2208], ["Ga", 0.5, 0.5, 0.2208], ["Ga", 0.6667, 0.8333, 0.2208], ["Ga", 0.5, 0.0, 0.2208], ["Ga", 0.6667, 0.3333, 0.2208], ["Ga", 0.8333, 0.6667, 0.2208], ["Ga", 0.8333, 0.1667, 0.2208], ["N", 0.1667, 0.6667, 0.2344], ["N", 0.3333, 1.0, 0.2344], ["N", 0.1667, 0.1667, 0.2344], ["N", 0.3333, 0.5, 0.2344], ["N", 0.5, 0.8333, 0.2344], ["N", 0.5, 0.3333, 0.2344], ["N", 0.6667, 0.6667, 0.2344], ["N", 0.8333, 1.0, 0.2344], ["N", 0.6667, 0.1667, 0.2344], ["N", 0.8333, 0.5, 0.2344], ["N", 0.0, 0.8333, 0.2344], ["N", 1.0, 0.3333, 0.2344], ["H", 0.3333, 1.0, 0.2561], ["H", 0.1667, 0.1667, 0.2561], ["H", 0.3333, 0.5, 0.2561], ["H", 0.5, 0.8333, 0.2561], ["H", 0.6667, 0.6667, 0.2561], ["H", 0.6667, 0.1667, 0.2561], ["H", 0.8333, 0.5, 0.2561], ["H", 0.0, 0.8333, 0.2561], ["H", 1.0, 0.3333, 0.2561], ["Al", 0.2636, 0.091, 0.8969], ["N", 0.4982, 0.0077, 0.843], ["O", 0.6805, 0.45, 0.9171], ["O", 0.357, 0.8244, 0.7238], ["Al", 0.2334, 0.3363, 0.7105], ["Al", 0.0411, 0.2762, 0.6584], ["O", 0.6499, 0.2051, 0.7925], ["N", 0.9479, 0.892, 0.8037], ["Al", 0.1061, 0.6522, 0.8086], ["O", 0.8296, 0.6415, 0.9594], ["Al", 0.3013, 0.8281, 0.6506], ["O", 0.3753, 0.4184, 0.9241], ["Al", 0.935, 0.7699, 0.8931], ["O", 0.3312, 0.4985, 0.8693], ["O", 0.4476, 0.7068, 0.8304], ["O", 0.107, 0.0253, 0.9184], ["Y", 0.8936, 0.7131, 0.7147], ["O", 0.0977, 0.4456, 0.6739], ["O", 0.8787, 0.9433, 0.6878], ["N", 0.2024, 0.2005, 0.8788], ["Al", 0.1965, 0.0051, 0.648], ["Al", 0.0175, 0.0743, 0.8907], ["Al", 0.0238, 0.5516, 0.6728], ["Al", 0.1365, 0.1323, 0.9497], ["Al", 0.5317, 0.5761, 0.7059], ["O", 0.6816, 0.7204, 0.7902], ["Y", 0.4406, 0.7219, 0.7845], ["N", 0.2057, 0.661, 0.7755], ["O", 0.6237, 0.8782, 0.8785], ["O", 0.8062, 0.6663, 0.7557], ["O", 0.6281, 0.3071, 0.9623], ["O", 0.5088, 0.0399, 0.963], ["O", 0.3887, 0.9705, 0.7726], ["N", 0.6053, 0.2159, 0.7297], ["O", 0.5177, 0.5078, 0.6349], ["Al", 0.931, 0.0935, 0.7091], ["O", 0.7569, 0.4483, 0.8644], ["O", 0.6315, 0.0992, 0.9125], ["Al", 0.3468, 0.3712, 0.8886], ["O", 0.601, 0.9474, 0.692], ["Al", 0.6094, 0.6073, 0.7583], ["O", 0.9942, 0.7096, 0.8633], ["N", 0.3235, 0.6811, 0.6391], ["N", 0.2977, 0.7326, 0.8799], ["N", 0.8755, 0.5045, 0.698], ["Y", 0.603, 0.2288, 0.8807], ["Al", 0.3191, 0.9719, 0.8401], ["N", 0.7505, 0.7012, 0.9045], ["N", 0.9061, 0.9222, 0.8677], ["Al", 0.8743, 0.9722, 0.6515], ["Y", 0.2746, 0.3253, 0.7749], ["Al", 0.4611, 0.8332, 0.859], ["O", 0.0503, 0.1842, 0.8317], ["O", 0.6486, 0.1701, 0.6702], ["N", 0.8107, 0.1486, 0.9621], ["O", 0.256, 0.0864, 0.8293], ["O", 0.1878, 0.4079, 0.7389], ["Al", 0.6533, 0.0111, 0.6545], ["O", 0.0066, 0.5495, 0.9628], ["Y", 0.7297, 0.4558, 0.6594], ["Al", 0.6565, 0.121, 0.7047], ["N", 0.3671, 0.471, 0.6855], ["Al", 0.6978, 0.1217, 0.8258], ["N", 0.8655, 0.1374, 0.6426], ["N", 0.8978, 0.571, 0.8076], ["O", 0.8006, 0.659, 0.6345], ["Al", 0.8303, 0.3606, 0.7251], ["O", 0.8366, 0.19, 0.7128], ["Al", 0.1509, 0.687, 0.9444], ["Al", 0.1029, 0.4706, 0.7619], ["Al", 0.5582, 0.0974, 0.7633], ["O", 0.1278, 0.4408, 0.9093], ["O", 0.9452, 0.5064, 0.6381], ["Al", 0.2717, 0.5218, 0.6587], ["O", 0.7689, 0.0069, 0.8147], ["N", 0.2948, 0.2223, 0.727], ["O", 0.979, 0.0375, 0.7402], ["Al", 0.4819, 0.2862, 0.7181], ["Al", 0.2263, 0.2212, 0.8403], ["N", 0.0785, 0.5147, 0.8429], ["Al", 0.156, 0.049, 0.7407], ["Al", 0.3613, 0.0391, 0.949], ["N", 0.2118, 0.3492, 0.6382], ["O", 0.6051, 0.2883, 0.6302], ["O", 0.4947, 0.3048, 0.6782], ["O", 0.6799, 0.6285, 0.6831], ["Al", 0.6626, 0.521, 0.882], ["O", 0.1851, 0.8607, 0.6295], ["N", 0.1359, 0.8714, 0.7319], ["O", 0.7564, 0.167, 0.8626], ["Al", 0.4874, 0.1539, 0.6561], ["Al", 0.1558, 0.7638, 0.8838], ["Al", 0.8685, 0.5236, 0.9352], ["O", 0.3495, 0.377, 0.8237], ["O", 0.4951, 0.3705, 0.8763], ["Al", 0.2499, 0.4629, 0.937], ["Al", 0.5315, 0.8487, 0.7235], ["Al", 0.8422, 0.7022, 0.7944], ["O", 0.2302, 0.8577, 0.9606], ["O", 0.7029, 0.8246, 0.9582], ["Al", 0.7172, 0.7894, 0.8745], ["N", 0.129, 0.2989, 0.9564], ["O", 0.8623, 0.2893, 0.8171], ["Al", 0.9129, 0.9941, 0.8309], ["Al", 0.8213, 0.3758, 0.7905], ["O", 0.9771, 0.0074, 0.965], ["O", 0.617, 0.9695, 0.7537], ["N", 0.6881, 0.8527, 0.6389], ["O", 0.8459, 0.3508, 0.9283], ["Al", 0.0348, 0.3426, 0.8239], ["N", 0.0345, 0.6935, 0.9158], ["Al", 0.3816, 0.3569, 0.6552], ["O", 0.4447, 0.5335, 0.7771], ["N", 0.4189, 0.1691, 0.9192], ["O", 0.1851, 0.8382, 0.8166], ["Al", 0.2473, 0.87, 0.7025], ["O", 0.4946, 0.9854, 0.635], ["N", 0.9174, 0.4084, 0.7579], ["O", 0.3334, 0.1745, 0.6353], ["N", 0.3247, 0.9955, 0.6737], ["O", 0.5602, 0.4665, 0.7308], ["O", 0.1576, 0.7253, 0.679], ["N", 0.5728, 0.7166, 0.7326], ["O", 0.1276, 0.3865, 0.7922], ["Al", 0.199, 0.5437, 0.8749], ["Al", 0.1367, 0.9658, 0.8034], ["O", 0.6233, 0.6269, 0.8552], ["Al", 0.5219, 0.3564, 0.9376], ["O", 0.1948, 0.0903, 0.7768], ["Al", 0.9153, 0.5387, 0.8467], ["Al", 0.4494, 0.5485, 0.8396], ["Al", 0.6604, 0.6774, 0.6481], ["Y", 0.7996, 0.9338, 0.7718], ["Al", 0.6997, 0.6674, 0.943], ["Al", 0.7344, 0.0576, 0.8909], ["Al", 0.6787, 0.1853, 0.9458], ["Al", 0.8305, 0.0053, 0.948], ["O", 0.5545, 0.5136, 0.9607], ["O", 0.0811, 0.2143, 0.6903], ["O", 0.0334, 0.9932, 0.6363], ["N", 0.896, 0.1033, 0.9126], ["O", 0.2411, 0.9488, 0.8762], ["O", 0.2804, 0.1294, 0.9666], ["Al", 0.962, 0.282, 0.9329], ["O", 0.2774, 0.6223, 0.9557], ["Al", 0.2549, 0.827, 0.7553]]}, "definitions": "The barrier for holes is the channel's valence edge less the insulator's, and that for electrons is the insulator's conduction edge less the channel's. By our own rule, the glass's valence edge passes over one filled level for every 20 anions, which in oxides usually puts it 0.2 to 0.7 eV under the highest, and with nitrogen can put it further. Its conduction edge passes over up to as many empty levels that are spread over fewer than ten atoms.", "run_times": ["r²SCAN and HSE06 on the channel's crystal (4 atoms): 11 s on 16 vCPUs (Intel Xeon).", "melt, quench and vibrations of the glass with PET-MAD, 6 runs (129 atoms): 2,874 to 3,002 s each on 4 vCPUs (AMD EPYC).", "r²SCAN relaxation of the glass in the DFT code, 6 runs (129 atoms): 122 to 283 s each on 16 vCPUs (AMD EPYC).", "levels of the glass in the DFT code, once with HSE06 and twice with dielectric-dependent PBE0, 6 runs (129 atoms): 175 to 355 s each on 16 vCPUs (AMD EPYC).", "melt and quench of the insulator on the channel with PET-MAD, 10 runs (314 atoms): 881 to 1,999 s each on 16 vCPUs (AMD EPYC, Intel Xeon).", "r²SCAN relaxation of the stack in the DFT code, 10 runs (404 atoms): 421 to 1,087 s each on 16 vCPUs (Intel Xeon)."]}